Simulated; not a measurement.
{"formula": "Fe3C", "space_group": "Pnma", "property": "relaxed structure and ground state", "method": {"name": "r²SCAN", "program": "dft", "in_general": "The crystal is relaxed with density functional theory in a plane-wave PAW code, using r²SCAN, a meta-GGA functional, with spin. DFT starts from a learned potential's guess (PET-MAD or PET-OMat) where that lies near the starting structure, and from the starting structure too where the guess goes far. A few collinear magnetic orders are tried wherever a moment survives, and the relaxation keeps the starting symmetry unless such an order lowers it. All this is at 0 K, for perfectly ordered crystals, without zero-point energy, spin–orbit coupling, a Hubbard U or long-range dispersion forces.", "caveats": ["In our tests r²SCAN made most magnetic metals' net moments too large, a few by over half. A weak moment can be several times too large, and even a large one may not be real.", "r²SCAN puts the magnetic metals Cr, Fe and Co too low in energy beside many of their compounds, so one that has been made can seem unstable, most of all where that element is among its competing phases. In our tests, the formation energies of CoSb, Co₂P, Zr₂Co, HfCo₂, FeGe, FeSi and Cr₃Si lay about 0.1 to 0.2 eV per atom above measured ones, but those of Pt's alloys with Cr or Fe (CrPt₃, FePt, FePt₃ and Fe₃Pt) lay about as far below."]}, "notes": ["r²SCAN puts the magnetic metals Cr, Fe and Co too low in energy beside many of their compounds, so one that has been made can seem unstable, most of all where that element is among its competing phases. In our tests, the formation energies of CoSb, Co₂P, Zr₂Co, HfCo₂, FeGe, FeSi and Cr₃Si lay about 0.1 to 0.2 eV per atom above measured ones, but those of Pt's alloys with Cr or Fe (CrPt₃, FePt, FePt₃ and Fe₃Pt) lay about as far below.", "In our tests r²SCAN made most magnetic metals' net moments too large, a few by over half. A weak moment can be several times too large, and even a large one may not be real."], "values": {"volume_Å3_per_atom": 9.62, "density_g_per_cm3": 7.75, "formation_energy_eV_per_atom": 0.157, "cohesive_energy_eV_per_atom": 5.25, "band_gap_eV": 0.0, "magnetic_order": "ferromagnetic", "net_spin_moment_μB_per_formula_unit": 6.98, "largest_atomic_spin_moment_μB": 2.45}, "structure": {"cell": {"a": 5.172, "b": 6.531, "c": 4.558}, "sites": [["Fe", "4c", 0.0393, 0.25, 0.1654], ["Fe", "8d", 0.1749, 0.0618, 0.663], ["C", "4c", 0.3738, 0.25, 0.9385]], "relaxed_in": "r²SCAN", "starting_structure": "a measured one from the Crystallography Open Database", "before_relaxation": {"space_group": "Pnma", "cell": {"a": 5.092, "b": 6.741, "c": 4.527}, "sites": [["Fe", "4c", 0.0388, 0.25, 0.1578], ["Fe", "8d", 0.1834, 0.0689, 0.6656], ["C", "4c", 0.3764, 0.25, 0.9426]]}}, "measured": ["Measured at an unlisted temperature: a = 5.092 Å, b = 6.741 Å and c = 4.527 Å (Fruchart et al., Journal of Solid State Chemistry, 1984; COD 1008725). The relaxed volume is 0.9% smaller. In the measured cell, the relaxed fractional coordinates put every atom within 0.07 Å of its measured place."], "notes_on_the_results": {"notes": ["Relaxed Fe₃C: space group Pnma, 16 atoms in the primitive cell, 9.62 Å³ per atom, 7.75 g/cm³", "Neighbours: Fe1 has 2 C at 2.00 and 2.02 Å (146° apart) and 12 Fe at 2.45 to 2.70 Å. Fe2 has 3 C (2 at 2.04 and 1 at 2.29 Å, the nearest two 99° apart) and 11 Fe at 2.45 to 2.70 Å. C has 8 Fe (6 at 2.00 to 2.04 and 2 at 2.29 Å).", "Formation energy: 0.157 eV per atom, from ferromagnetic bcc Fe (space group Im-3m) and graphite (space group P6_3/mmc).", "Cohesive energy: 5.25 eV per atom, from free atoms. The elements' own are Fe 4.67, C 7.61. The calculated values leave out spin–orbit coupling, which lowers the cohesive energy of this crystal by 0.05 eV per atom, to 5.20. That estimate has only the changes in the elements' own cohesive energies.", "Magnetism: ferromagnetic, with a net moment of 6.98 μB per formula unit (μ₀M = 2.112 T). The moments within atomic spheres, whose radii are about 0.4 of each atom's shortest bond and so grow with it, are Fe1 2.45, Fe2 2.33, C −0.17 μB.", "This is the lowest state found from 16 collinear starts. On the structure relaxed from parallel spins, rougher runs with fewer k-points give the states these energies in meV per Fe, by the share of pairs that are opposed: parallel, 0; none of Fe1–Fe2 at 2.45 Å, all of Fe2–Fe2 at 2.48 Å and all of Fe1–Fe2 at 2.51 Å, +149; none of Fe1–Fe2 at 2.45 Å, all of Fe2–Fe2 at 2.48 Å and none of Fe1–Fe2 at 2.51 Å, +168; all of Fe1–Fe2 at 2.45 Å, all of Fe2–Fe2 at 2.48 Å and none of Fe1–Fe2 at 2.51 Å, +186. With each relaxed and with the full k-points, the best other state lies 130 meV per Fe higher. The list leaves out further states, from +204 up.", "Band gap (r²SCAN): none, so it is a metal. The density of states at the Fermi level, averaged over about 0.1 eV, is 0.59 per eV per atom. Its spin polarisation is 42%, in favour of the minority spin."]}, "run_times": {"this_calculation": ["r²SCAN single point, 8 runs (16 atoms): from 30 s (72 k-points, spin-polarised) to 3.7 min (200 k-points, spin-polarised, light settings) on 4 vCPUs (Intel Xeon), summing to 16 min.", "r²SCAN single point, 11 runs (spin-polarised): from 20 s (16 atoms, 200 k-points, light settings) to 97 s (16 atoms, 560 k-points) on 16 vCPUs (Intel Xeon), summing to 7.3 min.", "r²SCAN relaxation, 6 runs (16 atoms, spin-polarised): from 85 s (240 k-points, 2 steps) to 4.4 min (240 k-points, 10 steps) on 16 vCPUs (Intel Xeon), summing to 18 min.", "r²SCAN single point with band energies (16 atoms, 560 k-points, bands at 250 k-points, spin-polarised): 2.2 min on 16 vCPUs (Intel Xeon).", "Together these used 8.5 vCPU-hours."]}}